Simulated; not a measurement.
{"formula": "NbO(AsO4)", "space_group": "P4/n", "property": "band gap", "method": {"name": "HSE06, without phonons or spin–orbit coupling, but for the values that name the coupling", "program": "dft"}, "notes": ["HSE06's band edges were sought on its k-mesh, at points where the ground state's bands lie at or near their edges, and where its own levels pointed to a narrower gap. So a place that symmetry doesn't fix is usually taken from those bands, and is only rough.", "Coordinates of k are in the reciprocal axes of the conventional cell."], "values": {"band_gap_eV": 4.84, "gap_type": "indirect", "valence_top_at": "near k = (0.46, 0.07, 0.5)", "conduction_bottom_at": "Γ", "least_direct_gap_eV": 5.06, "least_direct_gap_at": "near k = (0, 0, 0.44)", "band_gap_with_spin_orbit_eV": 4.83}, "structure": {"origin_choice": 2, "cell": {"a": 6.569, "c": 4.083}, "sites": [["Nb", "2c", 0.25, 0.25, 0.2932], ["As", "2a", 0.25, 0.75, 0], ["O", "2c", 0.25, 0.25, 0.7257], ["O", "8g", 0.0464, 0.6974, 0.7675]], "relaxed_in": "r²SCAN", "starting_structure": "a calculated one, made by putting other elements into a structure from the Materials Project or the Crystallography Open Database and relaxing it with the learned potential PET-OMat"}, "ground_state": {"method": "r²SCAN", "program": "dft", "energy_above_hull_meV_per_atom": 0, "band_gap_eV": 3.66, "magnetic_order": "none"}, "notes_on_the_results": {"notes": ["The gap with spin–orbit coupling is HSE06's, less the 0.01 eV that the coupling takes from the gap in r²SCAN on this structure."], "on_the_method": {"known_error": "In our tests on 35 oxides of early transition metals to which it gave over 4 eV, HSE06's gap was always wider than the measured one, mostly an edge of absorption, by 1.0 eV on average."}}, "run_times": {"this_property": ["HSE06 single point with band energies (14 atoms, 45 k-points, bands at 5 k-points): 17 s on 16 vCPUs (AMD EPYC).", "r²SCAN+SOC single point with band energies (14 atoms, 48 k-points, with a search for the band edges over many further k-points): 8 s on 16 vCPUs (AMD EPYC).", "Together these used 6.7 vCPU-minutes.", "Of these, the runs added for a study of the band edges with spin–orbit coupling (methods run: r²SCAN+SOC) used 2.1 vCPU-minutes.", "A calculation may also rest on runs that weren't added for it."]}}